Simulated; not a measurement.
{"formula": "HfZrNi4Al2", "space_group": "P-6m2", "property": "optical response and colour of a metal", "method": {"name": "r²SCAN", "program": "dft", "known_error": "In our tests on 21 metals, its reflectance near 633 nm missed the measured one by 4 percentage points in the median, but by 19 to 28 in copper, TiN and AuAl₂, and in an earlier test by 38 in VN."}, "notes": ["The spectrum is that of independent particles, without local fields or spin–orbit coupling. The free electrons' damping isn't calculated, but taken as 0.1 eV. The transitions between bands are smeared by 0.1 eV, and their lifetimes, which would smooth peaks and dips, are left out.", "A reflectance is a flat surface's at normal incidence, and the colour is that of its mirror reflection in daylight. They and ε are means over polarisations. The film is free-standing and has that mean ε, and the sunlight is AM1.5G. The sphere is far smaller than the wavelength, and a value for a range is a mean over photon energy. The dip is the lowest clear local minimum from 390 to 750 nm, and its place is only rough.", "The lowest plasmon is taken as the first energy at which ε₁ rises through zero with an ε₂ under 2, or under 5 if that zero is sharp. The strongest peak of energy loss can lie far higher. Over 8 eV ε₁ often grazes zero, so the plasmon can be many eV wide, and another zero could have counted. Its energy hasn't been tested against measurement."], "structure": {"cell": {"a": 4.057, "c": 8.046}, "sites": [["Hf", "1a", 0, 0, 0], ["Zr", "1d", "1/3", "2/3", 0.5], ["Ni", "2g", 0, 0, 0.332], ["Ni", "2h", "1/3", "2/3", 0.1645], ["Al", "2i", "2/3", "1/3", 0.2478]], "relaxed_in": "r²SCAN", "starting_structure": "a calculated one from the Open Quantum Materials Database"}, "values": {"unscreened_plasma_energy_of_free_electrons_eV": 4.43, "least_unscreened_plasma_energy_over_polarisations_eV": 3.69, "polarisation_of_plasmon_and_onset": "across c", "lowest_plasmon_eV": 15.5, "interband_onset_eV": null, "reflectance_percent": {"450 nm": 48, "550 nm": 44, "633 nm": 41, "650 nm": 41}, "permittivity_at_633_nm": {"ε1": 5.6, "ε2": 13}, "dip_in_reflectance": {"wavelength_nm": 630, "reflectance_percent": 41}, "interband_ε2": {"0.5 eV": 23, "0.75 eV": 32, "1 eV": 24, "1.25 eV": 19, "1.5 eV": 16, "2 eV": 13, "3 eV": 15, "5 eV": 9.2}, "colour_CIELAB": {"L*": 72, "a*": 0, "b*": -5, "C*": 5}, "sunlight_absorbed_by_an_opaque_piece_percent": 48, "daylight_through_a_10_nm_film_percent": 30, "width_of_hyperbolic_range_eV": 0.0, "absorption_of_a_small_sphere_in_water_um2_per_um3": {"400 to 700 nm": 13, "700 to 1350 nm": 7.6}, "mean_interband_ε2_from_800_to_2500_nm": 23}, "ground_state": {"method": "r²SCAN", "program": "dft", "energy_above_hull_meV_per_atom": 0, "magnetic_order": "none"}, "notes_on_the_results": {"notes": ["The free electrons' plasma energy is 4.43 eV (4.8 across c and 3.7 along c). The plasmon is given for light polarised across c, where the crystal conducts best. That polarisation's ε₁ first rises through zero at 1.61 eV, but with an ε₂ of 12 that is too damped to count as a plasmon. The lowest zero that is sharp, or has little loss, is the plasmon at 15.50 eV.", "Up to 8 eV, the mean ε₂ of the transitions between bands has local peaks of 33 at 0.8 eV and 18 at 2.7 eV. For light polarised across c, the ε₂ of the transitions between bands is already over 1 at 0.3 eV, the lowest energy that is looked at, so no onset is given. A clear window, in which it stays under 1 just above the plasmon, is looked for only where the plasmon lies under 5 eV.", "The absorption of a small sphere of it in water has no strong, clear peak between 0.5 and 5 eV, but rises to 49 μm² per μm³ by 5 eV. The sphere's plasmon needs ε₁ near −3.5 and a small ε₂.", "From 0.63 eV to 1.60 eV, ε₁ is negative for one polarisation and positive for another, and that is the widest of several such stretches. But to count as hyperbolic it has to be larger in size than ε₂ in both, and no such range is 0.05 eV wide. Within that stretch it comes nearest at 0.97 eV, where ε is −22 + 30i across c and 13 + 22i along c."]}, "run_times": {"this_property": ["r²SCAN single point with independent-particle optics (8 atoms, 726 k-points, 66 empty bands): 12 min on 4 vCPUs (AMD EPYC)."]}}